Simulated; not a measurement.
{"formula": "Zn3BeO4", "space_group": "Pmn2_1", "property": "point defect", "of": {"defect": "Be vacancy"}, "method": {"name": "r²SCAN supercell at one k-point, searched from several starting structures in PBEsol, corrected for its size, and set against HSE06's band edges", "program": "VASP 6.6.1, with our DFT code for the band edges and the permittivity, and pydefect 0.10.1 for the correction"}, "notes": ["Charges from +4 to −2 were calculated, in a supercell of 64 atoms whose images lie 9.6 Å apart. There, at one mean-value k-point, away from Γ, VASP relaxed 40 defect structures with PBEsol, and then, with r²SCAN, the best at each charge that the defect held. A relaxation stops, often at its first step in the second functional, once it is predicted to gain under 4 meV more in the first or 8 meV in the second, and that gain is counted. One that runs out of steps may have up to 50 meV left. The size correction (after Kumagai and Oba) uses a static permittivity of 8.3 to 9.0 by axis.", "O₂ is taken as no richer than at 1000 K and 1 bar, and all else is at 0 K.", "The remaining notes are on the crystal's structure and ground state.", "The gap of an oxide of Zn, Cd, In or tetravalent Sn in r²SCAN is often half the real one."], "caution": "Some of these results are doubtful; see the notes after them.", "values": {"host_band_gap_eV": 3.48, "stable_charges": null, "transition_levels": [{"charges": "+3/+2", "above_valence_band_eV": 0.06, "below_conduction_band_eV": 3.42}, {"charges": "+2/+1", "above_valence_band_eV": 0.65, "below_conduction_band_eV": 2.83}, {"charges": "+1/0", "above_valence_band_eV": null, "below_conduction_band_eV": null}, {"charges": "0/-1", "above_valence_band_eV": null, "below_conduction_band_eV": null}, {"charges": "-1/-2", "above_valence_band_eV": 2.01, "below_conduction_band_eV": 1.47}], "formation_energy_with_fermi_level_at_valence_band_top_eV": {"+3": 3.67, "+2": 3.74, "+1": 4.39, "0": null, "-1": 5.72, "-2": 7.73}, "formation_energy_with_fermi_level_in_mid_gap_eV": 3.98, "growth_for_these_energies": {"favours_the_defect": "most", "chemical_potentials_from_elements_at_0_K_eV": {"Be": -4.86}, "in_equilibrium_with": ["the phases into which the crystal would decompose, in its place", "O₂ gas at 1000 K and 1 bar", "solid BeO from the Materials Project"]}, "opposite_growth": {"chemical_potentials_from_elements_at_0_K_eV": {"Be": -2.68}, "in_equilibrium_with": ["the phases into which the crystal would decompose, in its place", "elemental Zn", "solid BeO from the Materials Project", "solid ZnO from the Materials Project"], "adds_to_formation_energy_eV": 2.17}, "unpaired_electrons": {"+3": 1, "+2": 2, "+1": 1, "0": 0, "-1": 1, "-2": 0}, "capture_of_a_carrier": {"charge_before": -2, "captures": "hole", "zero_phonon_line_eV": 2.01, "relaxation_energy_eV": 0.33, "mean_phonon_energy_meV": null, "huang_rhys_factor": null, "classical_barrier_to_nonradiative_capture_eV": null, "emission_peak_if_radiative_eV": 1.68, "emission_width_at_300_K_eV": 0.31}}, "structure": {"cell": {"a": 6.163, "b": 5.35, "c": 5.011}, "sites": [["Zn", "2a", 0, 0.1536, 0], ["Zn", "4b", 0.2476, 0.3283, 0.4979], ["Be", "2a", 0, 0.8273, 0.4966], ["O", "2a", 0, 0.1199, 0.6066], ["O", "2a", 0, 0.8229, 0.1689], ["O", "4b", 0.2231, 0.6817, 0.6047]], "relaxed_in": "r²SCAN", "starting_structure": "a calculated one from the Alexandria database"}, "ground_state": {"method": "r²SCAN", "program": "our DFT code", "energy_above_hull_meV_per_atom": 23, "magnetic_order": "none"}, "notes_on_the_results": {"notes": ["Aligned by the mean electrostatic potential, HSE06's valence-band top lies 0.93 eV below r²SCAN's, and its conduction-band bottom 0.34 eV above r²SCAN's, whose gap is 2.22 eV with the supercell's settings. Unless it is said below, a deep level stays put while those edges move, so its depth changes by that edge's shift.", "At a charge of −2, its 4 nearest O (at first 1.64 to 1.67 Å away) move about 0.3 Å outwards. At a charge of −1, with one unpaired electron and 62% of the atoms' spin on four O, its 4 nearest O (at first 1.64 to 1.67 Å away) move about 0.25 Å outwards. At a charge of +1, with one unpaired electron and 71% of the atoms' spin on four O, its 4 nearest O (at first 1.64 to 1.67 Å away) move by up to 0.2 Å outwards and 0.2 Å inwards, and two O have formed a bond of 1.45 Å. At a charge of +2, with two unpaired electrons and 75% of the atoms' spin on four O, its 4 nearest O (at first 1.64 to 1.67 Å away) move by up to 0.2 Å outwards and 0.2 Å inwards, and two O have formed a bond of 1.34 Å. At a charge of +3, with one unpaired electron and 55% of the atoms' spin on one O, one O atom nearby moves 1.6 Å, into the empty site, and then has 2 O at 1.46 Å.", "At a charge of 0 it or the atoms near it can rearrange, but the best such structure that was found misses being stable by 0.22 eV where it comes nearest: its 4 nearest O (at first 1.64 to 1.67 Å away) move by up to 0.3 Å outwards and 0.4 Å inwards, and two O have formed a bond of 1.54 Å.", "These energies put the crystal 23 meV per atom above its competing phases of other formulas, which is within the functional's error, so it is taken as level with them, which narrows the chemical potentials' range or fixes them.", "At a charge of −2 the defect can capture a hole from the valence-band top, which frees 2.01 eV. The atoms then move, by 0.5 amu^½ Å in mass-weighted distance, and give 0.33 eV to phonons, so the emission peaks at 1.68 eV. Of that relaxation, 0.28 eV is the correction for the cell's size, mostly for the ions' polarisation beyond it. The motion and its forces are only those within the cell. They relax too little within the cell for the phonons' energy to be told from noise, but by a classical estimate the band is 0.31 eV wide at half its height at 300 K. As it came, that energy is 57 meV, for a Huang–Rhys factor of 5.9, which is only for information. The two states' parabolas cross 2.1 eV up, which is the classical barrier to capture without light. Any error in HSE06's gap passes into these energies. With so little relaxation the barrier can't be told from noise either. In our tests in GaN, this method's emission peaks were 0.15 to 0.9 eV too low.", "At a charge of 0 or above, the vacancy's holes can bond the anions around it in many ways. So further starting structures brought those anions together, or moved one towards the empty site. The most promising new structures, if any, were also relaxed in r²SCAN, and count where it finds them clearly lower. A still lower one isn't ruled out. That near the valence-band top, and at so high a charge, (+3/+2) may not lie in the gap at all, given the error of the correction for the cell's size.", "The closed shell at a charge of 0 came out unstable beside a stable open one, from whose structure it wasn't started. So a lower form or spin of it may have been missed, and its energy and levels aren't settled. With the Fermi level at the conduction-band bottom, Zn on Be's site and a distant vacancy of Zn together cost 0.8 eV less, so there this vacancy may turn into such a pair.", "These numbers aren't settled, and are only for information. The charges that came out stable are +3, +2, +1, −1 and −2. With the Fermi level at the valence-band top, the formation energy came out at 5.27 eV at a charge of 0. Counted from the valence-band top, the runs put the level (+1/−1) at 0.67 eV.", "With the Fermi level at the valence-band top, the formation energy is 4.73 eV at a charge of +4. By these runs that charge is never stable, and in a larger cell the defect may not keep it.", "The size correction reaches 1.7 eV, so the energy at a charge of +3 is less sure. The level (+3/+2) lies inside r²SCAN's own valence band, and would leave the gap if it moved with that edge to HSE06's. The level (+2/+1) lies inside r²SCAN's own valence band, and would leave the gap if it moved with that edge to HSE06's. Each charge's spin was chosen at a k-point that splits degenerate levels, and in PBEsol unless another came close there, so a higher one may be the true one. Only the nearest neighbours are listed, so longer bonds may be left out. HSE06 often makes so wide a gap too narrow, by a few tenths of an eV or, in the widest, by over 2 eV, so levels may lie further from one edge or both than is given, and one just inside the true gap may be missed. The edges' error also passes into the formation energies of charged states, and of those with a shallow or localised carrier.", "The remaining notes are on the crystal's structure and ground state.", "Learned potentials relaxed some other structures of this formula and put them higher, and DFT didn't calculate them, so one may still be lower."], "on_the_method": {"known_error": "This sort of defect wasn't checked systematically, but donors' levels deeper than 0.1 eV were 0.4 eV from measured ones on average, and anion vacancies' 0.6 eV; formation energies were 0.5 eV off for Schottky and Frenkel pairs, nearly all in halides, and a like calculation of neutral oxygen vacancies was 0.8 eV off."}}, "run_times": {"this_property": ["Our DFT code, r²SCAN single point (16 atoms, 72 k-points): 12 s on 4 vCPUs (AMD EPYC).", "Our DFT code, HSE06 single point (16 atoms, 64 k-points): 37 s on 16 vCPUs (AMD EPYC).", "Our DFT code, r²SCAN single point with band energies (16 atoms, 108 k-points, bands at 4 k-points): 17 s on 4 vCPUs (AMD EPYC).", "Our DFT code, r²SCAN DFPT Γ-point phonons, permittivity and Born charges with their ground state (16 atoms, 96 k-points, further k-points of its own for the field's response): 62 s on 16 vCPUs (AMD EPYC).", "pydefect, finite-size charge corrections, 45 runs: 2 to 3 s each on 4 vCPUs (AMD EPYC), summing to 1.7 min.", "Its runs, timed or not, include those on the perfect crystal, and any on an element, but not those behind its hull of competing phases."]}}